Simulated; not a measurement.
{"formula": "MnCo6Al5", "space_group": "Cmmm", "property": "surface energy and work function", "of": {"face": "(0 0 1)", "terminations": ["MnAl2, with 3 Co at 1.41 Å beneath it as cut", "3 Co, with 3 Al at 1.40 Å beneath it as cut"]}, "method": {"name": "r²SCAN on a slab", "program": "dft", "known_error": "In our r²SCAN tests on four faces of Fe and Ni, work functions were 0.25 to 1.0 eV too low, and Fe's mean surface energy matched measurement; other magnets' are untested."}, "notes": ["The slab was started in the crystal's magnetic order, and no other was tried at the face.", "The surface stress is rough: in our test on one face of a metal, it went from 0.8 to 1.9 N/m with the mesh and the thickness.", "The moments are sizes, for each element's outermost atoms, however deep those lie. Each is within a sphere whose radius is about 0.4 of its atom's shortest bond, so a change in that bond at the face changes the value by that alone.", "The cut breaks 32.7 Co–Al (2.45 to 2.47 Å), 16.3 Mn–Co (2.46 to 2.47 Å), 12.3 Co–Co (2.80 to 2.83 Å), 8.2 Al–Al (2.80 Å) and 4.1 Mn–Al (2.80 Å) bonds per nm², for the two new faces together.", "The slab's two sides differ, so its energy and stress are their means, and any pair of numbers is in the order of the terminations.", "The slab is bare and stoichiometric. A learned potential (PET-OMat) chose its cut and starting positions, from which r²SCAN relaxed it, with its middle held. A reconstruction may have been missed, and no other thickness was tried.", "The remaining notes are on the crystal's structure and ground state.", "r²SCAN puts the magnetic metals Cr, Fe and Co too low in energy beside many of their compounds, so one that has been made can seem unstable, most of all where that element is among its competing phases.", "r²SCAN can give a metal moments that are too large, or that the real one lacks, and can choose the wrong order."], "values": {"mean_surface_energy_J_per_m2": 2.47, "work_function_eV": [3.35, 4.47], "mean_tensile_surface_stress_averaged_over_directions_N_per_m": 3.0, "outer_atoms_move_out_from_slab_middle_A": [{"Mn": 0.07, "Al": -0.08}, {"Co": 0.16}], "moment_within_spheres_of_topmost_atoms_μB": [{"Mn": 3.8, "Co": 0.89}, {"Mn": 3.24, "Co": 1.82}], "their_moment_within_spheres_in_the_crystal_μB": [{"Mn": 3.2, "Co": 0.65}, {"Mn": 3.2, "Co": 0.65}]}, "structure": {"cell": {"a": 4.037, "b": 12.124, "c": 5.604}, "sites": [["Mn", "2a", 0, 0, 0], ["Co", "4l", 0, 0.5, 0.2526], ["Co", "8n", 0, 0.1671, 0.2502], ["Al", "2d", 0, 0, 0.5], ["Al", "4i", 0, 0.3349, 0], ["Al", "4j", 0, 0.3329, 0.5]], "relaxed_in": "r²SCAN", "starting_structure": "a calculated one from the Alexandria database", "slab": {"atoms": 24, "thickness_A": 11.2, "surface_cell": {"a": 4.04, "b": 6.39, "gamma": 71.6}}}, "ground_state": {"method": "r²SCAN", "program": "dft", "energy_above_hull_meV_per_atom": 16, "magnetic_order": "antiferromagnetic"}, "notes_on_the_results": {"notes": ["Another cut of this face gives 2.82 J/m²."]}, "run_times": {"this_property": ["The learned potential PET-OMat, first guess at the structure, which DFT may not use (24 atoms): 8 s on 4 vCPUs (AMD EPYC).", "The learned potential PET-OMat, screening and relaxations of candidate slabs, 4 runs: from 56 s (at most 96 atoms, 1 face) to 2.0 min (at most 96 atoms, 7 faces) on 16 vCPUs, summing to 6.0 min.", "r²SCAN relaxation in a fixed cell, 5 runs (spin-polarised, cell with vacuum): from 75 s (24 atoms, 81 k-points, 5 steps) to 5.5 min (72 atoms, 27 k-points, 7 steps) on 16 vCPUs (AMD EPYC), summing to 17 min.", "r²SCAN single point, 9 runs (spin-polarised): from 75 s (48 atoms, 70 k-points, cell with vacuum) to 5.7 min (72 atoms, 56 k-points, cell with vacuum) on 16 vCPUs (AMD EPYC), summing to 27 min.", "Together these used 13 vCPU-hours.", "These runs were for 5 cuts of its faces together."]}}